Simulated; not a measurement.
{"formula": "Sc5MgZn4", "space_group": "P4/mmm", "property": "Bader charges", "method": {"name": "r²SCAN, with Bader's analysis of the density", "program": "our DFT code", "known_error": "In our tests on over 100 crystals, our DFT code's and VASP's mean charges of an element differed by 0.01 e in the median, and by about 0.3 e at most, in perchlorates, where our DFT code's match a calculation with all the electrons."}, "notes": ["Sites are numbered by element in the order of the structure's list, and are given only where an element's atoms differ by 0.05 e or more.", "A Bader charge is not an oxidation state: in a salt it's usually smaller, and in an alloy it also counts how the atoms share the space.", "Our own script averages the atoms' charges, and gives any maximum of the density on a bond between two like atoms of a non-metal or metalloid to those atoms.", "Electrons between the atoms, as in an electride, count as an atom's unless the density has a maximum there."], "structure": {"cell": {"a": 3.339, "c": 17.448}, "sites": [["Sc", "1a", 0, 0, 0], ["Sc", "2g", 0, 0, 0.1904], ["Sc", "2g", 0, 0, 0.3789], ["Mg", "1d", 0.5, 0.5, 0.5], ["Zn", "2h", 0.5, 0.5, 0.0956], ["Zn", "2h", 0.5, 0.5, 0.2862]], "relaxed_in": "r²SCAN", "starting_structure": "a calculated one from the Alexandria database"}, "values": {"mean_charges_e": {"Sc": 1.36, "Mg": -0.34, "Zn": -1.61}, "charges_of_unlike_sites_e": {"Sc1": 1.45, "Sc2": 1.44, "Sc3": 1.23, "Zn1": -1.46, "Zn2": -1.76}, "mean_basin_volumes_Å3": {"Sc": 13.3, "Mg": 23.8, "Zn": 26.0}}, "ground_state": {"method": "r²SCAN", "program": "our DFT code", "energy_above_hull_meV_per_atom": 4, "magnetic_order": "none"}, "run_times": {"this_property": ["Our DFT code, r²SCAN single point with Bader charges (10 atoms, 484 k-points): 29 s on 4 vCPUs (AMD EPYC)."]}}